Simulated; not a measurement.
{"formula": "Ag2PuBr8", "space_group": "C2/m", "property": "magnetic ordering temperature, exchange couplings and magnons", "method": {"name": "r²SCAN+rVV10 fit to collinear orders' energies, with a classical Monte Carlo", "program": "The DFT code and UppASD 6.0.2", "known_error": "Our tests had too few crystals with such spins to give its error."}, "notes": ["These values belong to the calculated collinear order, which may well not be the real one, and another order would have others.", "The couplings are from the energies of collinear orders, with the relaxed crystal held. 10 runs were made, in cells of up to 22 atoms. The k-meshes have 24 to 36 points.", "The Curie–Weiss temperature is much rougher than an ordering temperature, and can have the wrong sign where couplings compete.", "With the same couplings, quantum spins S would have mean-field and Curie–Weiss temperatures (S + 1)/S times as large as these classical ones.", "The remaining notes are on the crystal's structure and ground state.", "A partly filled 5f shell has several states in r²SCAN, and a calculation can end in one that is up to 0.1 eV per atom above the lowest, with another gap and another ranking of the magnetic orders.", "r²SCAN puts the filled 5f levels of plutonium too high and the empty ones too low, so the real gap may be much wider than r²SCAN's, as it was by 1.5 to 2 eV in our tests of three dioxides.", "r²SCAN+rVV10 can choose the wrong magnetic order, or give one to a crystal that really has none."], "caution": "Some of these results are doubtful; see the notes after them.", "structure": {"cell": {"a": 10.807, "b": 10.578, "c": 6.885, "beta": 111.67}, "sites": [["Ag", "4i", 0.1458, 0, 0.6022], ["Pu", "2a", 0, 0, 0], ["Br", "4i", 0.2533, 0, 0.3201], ["Br", "4i", 0.4249, 0, 0.8249], ["Br", "8j", 0.0793, 0.1899, 0.7962]], "relaxed_in": "r²SCAN+rVV10", "starting_structure": "a calculated one from the Alexandria database"}, "values": {"neel_temperature_K": null}, "ground_state": {"method": "r²SCAN+rVV10", "program": "dft", "energy_above_hull_meV_per_atom": 59, "magnetic_order": "antiferromagnetic", "kind_of_order_is_decided_in_this_method": false}, "notes_on_the_results": {"notes": ["The fit is too poor for any of the figures below to be given as a value. Such a misfit comes from couplings of more than two spins, from orbitals that are filled differently in different orders, or from longer couplings than could be fitted.", "They are fitted to E = −Σ J e·e over pairs of unit vectors, so a positive J favours parallel spins. There are 3 couplings, out to 8.8 Å, which take in those of longer bonds. Of the couplings, 1 is too small to tell from none, and taken as none. The fit misses the energies by 0.05 meV per spin, where those energies span 0.62 meV per spin. The spins are Pu 4.0 μB, by the orders' net moments. Spin–orbit coupling is left out, and the functional describes the f moments of Pu badly, so what follows may be far from the truth.", "The chief couplings in meV, each with the first atom's number of such neighbours and how their spins lie: Pu–Pu +0.10 (2 at 6.88 Å, parallel), −0.10 (4 at 7.56 Å, opposed).", "All of one atom's couplings add up to: Pu +0.62 meV. In such a sum each counts as positive where it favours this order. In the model, parallel spins lie 0.42 meV per spin above this order, with the structure held.", "In the model this order is stable against every small turn, so no spiral, canting or other order lies lower.", "In a classical Monte Carlo (UppASD) it orders at 1.7 K, against 2.4 K in mean field. The Curie–Weiss temperature is −0.81 K for these classical spins.", "Magnons, by UppASD's linear spin-wave theory without anisotropy: their band is 0.41 meV wide, and long waves travel at 0.19 km/s in the fastest direction and 0.13 in the slowest.", "The remaining notes are on the crystal's structure and ground state.", "The ground state's moments on plutonium are the spins alone, without the orbital moments that spin–orbit coupling brings. The real moments on plutonium, and their order, may be quite different, or they may vanish.", "The magnetic order is undecided, since the lowest states are too close to rank with confidence."]}, "run_times": {"this_property": ["r²SCAN+rVV10 single point, 10 runs (22 atoms, spin-polarised): from 85 s (36 k-points) to 3.0 min (30 k-points) on 16 vCPUs (Intel Xeon), summing to 20 min.", "UppASD, classical Heisenberg Monte Carlo temperature scan with the model's ground state and spin waves (2 spins and 6 couplings per cell, supercells of some thousands of spins): 17 s on 16 vCPUs (Intel Xeon).", "Together these used 5.3 vCPU-hours."]}}